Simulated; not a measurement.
{"formula": "KHg2InSe4", "space_group": "I222", "property": "electric field gradients and quadrupole couplings", "method": {"name": "r²SCAN+rVV10", "program": "dft", "known_error": "These runs use's own PAW data, which differ from the ground state's."}, "notes": ["The gradients are for atoms at rest. Vzz is the tensor's principal value of largest size. A coupling is the size of eQVzz/h, for the isotope's tabulated quadrupole moment Q (Stone, IAEA, INDC(NDS)-0833, 2021).", "Spin–orbit coupling is left out, which can move the gradients at and beside Hg and In. In our tests it moved some heavy elements' by next to nothing, and Bi's in Bi₂Se₃ by over half.", "We haven't compared a gradient at Hg with measurement, so the known error doesn't cover it.", "The remaining notes are on the crystal's structure and ground state.", "The gap in r²SCAN+rVV10 is typically 20 to 30% too narrow, by our tests."], "structure": {"cell": {"a": 6.949, "b": 8.11, "c": 8.534}, "sites": [["K", "2a", 0, 0, 0], ["Hg", "4j", 0, 0.5, 0.1839], ["In", "2c", 0, 0, 0.5], ["Se", "8k", 0.2177, 0.1869, 0.3265]], "relaxed_in": "r²SCAN+rVV10", "starting_structure": "a calculated one from the Alexandria database"}, "values": {"sites": {"K": {"Vzz_1e21_V_per_m2": 0.64, "asymmetry": 0.56, "isotope": "39K", "quadrupole_coupling_size_MHz": 0.927, "highest_NQR_line_MHz": 0.487}, "Hg": {"Vzz_1e21_V_per_m2": -61.6, "asymmetry": 0.12, "Vzz_axis": "towards a neighbouring Se", "isotope": "201Hg", "quadrupole_coupling_size_MHz": 577, "highest_NQR_line_MHz": 289}, "In": {"Vzz_1e21_V_per_m2": -0.48, "asymmetry": 0.75, "isotope": "115In", "quadrupole_coupling_size_MHz": 8.97, "highest_NQR_line_MHz": 1.42}, "Se": {"Vzz_1e21_V_per_m2": -32.0, "asymmetry": 0.69}}}, "ground_state": {"method": "r²SCAN+rVV10", "program": "dft", "energy_above_hull_meV_per_atom": 18, "magnetic_order": "none"}, "notes_on_the_results": {"notes": ["Among the atoms of Hg, Vzz lies along 2 different directions."]}, "run_times": {"this_property": ["r²SCAN+rVV10 single point with electric field gradients (8 atoms, 192 k-points): 36 s on 4 vCPUs (Intel Xeon)."]}}